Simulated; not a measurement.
{"material": "ErH₂ on α-Ga₂O₃(0001)", "family": "contacts to zinc oxide and gallium oxide", "design": {"semiconductor": "alpha-Ga2O3", "face": "(0001)", "contact": "ErH2"}, "name": "ErH₂ on α-Ga₂O₃(0001)", "semiconductor": "alpha-Ga2O3", "semiconductor_face": "(0001)", "contact": "ErH2", "contact_structure": "relaxed from COD 9009012", "contact_space_group": "Fm-3m", "spin": "none, so any magnetic order is left out", "terminating_element": null, "segregated_element": null, "method": "Periodic cells of alternating semiconductor and contact, each with two interfaces and its own orientation of the contact, which takes the strain. The learned potential PET-MAD chose each cell's endings and arrangement. Our DFT code then relaxed all but the semiconductor's middle in r²SCAN (PAW, 480 eV). That build's own runs of the bulk crystals set its energies and levels against tables of the crystals' lattices, energies of formation and HSE06 band edges. A barrier joins r²SCAN's Fermi level to the bulk's HSE06 band edges through the electrostatic potential in that middle, with spin–orbit coupling in the valence edge. It and the interface energy are means of the cell's two interfaces. The interface energy is against the bulk semiconductor and the strained contact, whose strain energy is the learned potential's, at the chemical potentials given, which are in the middle of any range that is left free, and against the pure element for any added atoms. That with no reservoir has each cell at the potentials that favour it least, of those that the two crystals allow. A relaxation has settled once its forces are under 0.12 eV/Å and the next step promises under 0.03 eV, or once they are under 0.35 eV/Å and two steps have gained under 0.03 eV.", "check_against_measurements": {"summary": "This method failed its comparison with measurements on such contacts. Against published electron barriers of 28 contacts on ZnO and β-Ga₂O₃, it was 0.57 eV off (root mean square), and 0.28 eV too low on average. The difference between two contacts was 0.75 eV off, which is worse than the 0.25 eV of predicting none, as it makes barriers vary with the metal far more than measured ones do. Compounds and interface energies are unchecked. That comparison came before the search was made to favour stoichiometric faces, and a rerun of most of its cases was still worse than predicting none. The calculated gaps of ZnO and β-Ga₂O₃ are only 2.50 and 4.19 eV, against a measured 3.35 (as quoted in Allen's thesis, University of Canterbury, 2008) and 4.88 (as quoted by Mock et al., Physical Review B 96, 245205, 2017), so hole barriers are probably too low. So these values are this method's, and aren't known to be a real contact's.", "properties": {}}, "notes": ["the 4f electrons of Er are held in the core, as for a trivalent atom", "every interface is clean and at 0 K; the search lets the outer 3 to 4 Å of each crystal mix, which for a reactive metal can take up most or all of the contact, as that may be only 11 Å thick", "the search is short and can miss the lowest arrangement, and the barriers have no image lowering or band bending", "the k-mesh is shifted to leave out the zone's centre, so states at a band's very edge aren't sampled; a negative barrier means that the Fermi level lies in the band, and its size is rough", "VASP supplied the band edges' small steps from the k-mesh to the true extrema, and the spin–orbit shift", "the learned potential was given Y in place of Er", "in choosing the cells, any more or less O than a stoichiometric face has was priced at whichever end of the semiconductor's range of chemical potentials favours it least"], "caution": "Some of these results are doubtful; see the notes after them.", "electron_barrier_eV": 0.62, "hole_barrier_eV": 4.01, "hse06_band_gap_eV": 4.62, "interface_energy_J_per_m2": -3.75, "interface_energy_with_no_reservoir_J_per_m2": -0.66, "values_are": "means over the cells", "cells_without_a_result": 0, "barrier_standard_error_eV": 0.27, "barrier_standard_error_is": "from the 0.27 eV by which such a contact's cells usually scatter", "chemical_potentials_against_the_elements_eV": {"Ga": -2.59, "O": -1.72, "Er": -1.17, "H": -0.59}, "cells": [{"contact_face": "(100)", "contact_strains_percent": [1.6, -2.3], "area_angstrom2": 64.5, "formula": "H50Er30Ga48O83", "electron_barrier_eV": 0.62, "hole_barrier_eV": 4.01, "interface_energy_J_per_m2": -3.75, "k_mesh": [6, 2, 1], "largest_force_eV_per_angstrom": 0.065, "relaxation_settled": true, "thickest_mixed_layer_angstrom": 1.6, "contact_atoms": 80, "contact_atoms_over_3.6_angstrom_from_the_semiconductors": 44, "structure_from_the_learned_potential": {"lattice_angstrom": [[4.984, 0.0, 0.0], [-2.492, 12.95, 0.0], [0.001, -1.25, 34.456]], "species": ["Er", "Er", "H", "Er", "Er", "Er", "H", "H", "H", "H", "H", "H", "O", "H", "H", "H", "Er", "Er", "Er", "Er", "Er", "O", "O", "O", "O", "O", "O", "O", "O", "O", "Ga", "Ga", "Ga", "Ga", "Ga", "Ga", "O", "O", "O", "O", "O", "O", "O", "O", "O", "Ga", "Ga", "Ga", "Ga", "Ga", "Ga", "O", "O", "O", "O", "O", "O", "O", "O", "O", "Ga", "Ga", "Ga", "Ga", "Ga", "Ga", "O", "O", "O", "O", "O", "O", "O", "O", "O", "Ga", "Ga", "Ga", "Ga", "Ga", "Ga", "O", "O", "O", "O", "O", "O", "O", "O", "O", "Ga", "Ga", "Ga", "Ga", "Ga", "Ga", "O", "O", "O", "O", "O", "O", "O", "O", "O", "Ga", "Ga", "Ga", "Ga", "Ga", "Ga", "O", "O", "O", "O", "O", "O", "O", "O", "O", "Ga", "Ga", "Ga", "Ga", "Ga", "Ga", "O", "O", "O", "O", "O", "O", "O", "O", "O", "Ga", "Ga", "Ga", "Ga", "Ga", "Ga", "O", "O", "O", "O", "O", "O", "O", "O", "O", "Er", "Er", "Er", "Er", "Er", "H", "H", "H", "O", "H", "H", "H", "H", "H", "H", "Er", "H", "Er", "Er", "Er", "Er", "H", "H", "H", "H", "H", "H", "H", "H", "H", "H", "Er", "Er", "Er", "Er", "Er", "H", "H", "H", "H", "H", "H", "H", "H", "H", "H", "Er", "Er", "Er", "Er", "Er", "H", "H", "H", "H", "H", "H", "H", "H", "H", "H"], "cartesian_positions_angstrom": [[2.811, 8.767, -13.322], [0.409, 11.454, -13.285], [2.714, 1.295, -13.45], [0.281, 6.164, -13.18], [0.306, 1.046, -13.221], [2.765, 3.598, -13.168], [-0.891, 10.118, -12.087], [-0.897, 12.662, -12.06], [1.613, 10.03, -11.972], [-1.005, 7.505, -11.91], [1.569, 7.449, -11.894], [3.97, 4.97, -11.837], [1.632, 12.666, -11.862], [1.496, 4.854, -11.811], [4.058, 2.474, -11.796], [1.454, 2.339, -11.773], [0.266, 8.828, -10.648], [2.8, 0.984, -10.552], [-1.99, 11.365, -10.549], [2.724, 6.452, -10.134], [0.226, 3.454, -10.083], [-1.015, 12.892, -9.336], [-0.917, 9.915, -9.214], [-0.572, 7.246, -9.16], [3.791, 4.701, -9.126], [1.249, 5.295, -9.109], [1.715, 8.591, -9.112], [1.88, 2.619, -9.01], [4.184, 1.502, -9.02], [1.687, 11.428, -8.934], [0.016, 0.021, -8.085], [2.394, 4.219, -7.994], [-0.001, 8.637, -7.954], [2.475, 10.051, -7.789], [-0.074, 5.767, -7.735], [2.537, 1.484, -7.545], [3.209, 5.666, -6.784], [-1.562, 8.661, -6.775], [-1.717, 11.612, -6.789], [0.888, 4.3, -6.756], [0.723, 7.253, -6.758], [0.802, 1.297, -6.745], [3.451, 0.03, -6.771], [0.787, 9.916, -6.745], [3.257, 3.018, -6.696], [2.467, 7.21, -5.925], [-0.0, 11.498, -5.951], [0.014, 2.859, -5.872], [2.499, 4.338, -5.245], [-0.012, 8.636, -5.239], [5.005, -0.03, -5.292], [-0.754, 4.192, -4.484], [1.727, 5.891, -4.499], [-0.99, 7.189, -4.504], [1.735, 8.496, -4.502], [-0.762, 10.206, -4.5], [1.51, 11.497, -4.523], [-0.742, 12.818, -4.502], [4.235, 1.557, -4.511], [1.52, 2.881, -4.495], [0.0, 5.755, -3.657], [2.492, 10.072, -3.657], [2.492, 1.439, -3.657], [2.492, 7.194, -3.064], [0.0, 11.511, -3.064], [0.0, 2.878, -3.064], [3.249, 8.761, -2.24], [0.757, 7.066, -2.24], [3.471, 5.755, -2.24], [3.249, 0.128, -2.24], [-1.736, 11.382, -2.24], [0.979, 10.072, -2.24], [0.757, 4.445, -2.24], [3.249, 2.75, -2.24], [0.979, 1.439, -2.24], [0.0, 8.633, -1.417], [0.0, 0.0, -1.417], [2.492, 4.316, -1.417], [0.0, 5.755, -0.823], [2.492, 10.072, -0.823], [2.492, 1.439, -0.823], [1.736, 5.627, 0.0], [-0.757, 7.322, 0.0], [1.513, 8.633, 0.0], [-0.757, 9.944, 0.0], [1.736, 11.639, 0.0], [-0.979, 12.95, 0.0], [4.228, 1.311, 0.0], [1.736, 3.006, 0.0], [4.005, 4.316, 0.0], [2.492, 7.194, 0.823], [0.0, 11.511, 0.823], [0.0, 2.878, 0.823], [0.0, 8.633, 1.417], [2.492, 12.95, 1.417], [2.492, 4.316, 1.417], [0.757, 10.2, 2.24], [3.249, 8.505, 2.24], [0.979, 7.194, 2.24], [0.757, 1.567, 2.24], [0.757, 12.821, 2.24], [-1.513, 11.511, 2.24], [3.249, 5.884, 2.24], [0.757, 4.188, 2.24], [3.471, 2.878, 2.24], [2.492, 10.072, 3.064], [2.492, 1.439, 3.064], [0.0, 5.755, 3.064], [2.492, 7.194, 3.657], [0.0, 11.511, 3.657], [0.0, 2.878, 3.657], [-0.749, 7.075, 4.512], [1.749, 8.765, 4.501], [-0.982, 10.086, 4.523], [1.73, 11.377, 4.501], [1.735, 0.137, 4.502], [3.995, 1.443, 4.504], [1.728, 2.741, 4.499], [-0.754, 4.442, 4.484], [1.52, 5.752, 4.495], [0.021, 8.662, 5.292], [2.481, 12.946, 5.239], [2.498, 4.295, 5.245], [2.492, 10.084, 5.95], [2.468, 1.424, 5.924], [0.014, 5.775, 5.872], [3.256, 5.616, 6.698], [-1.705, 11.668, 6.743], [-1.533, 8.603, 6.768], [0.803, 7.336, 6.746], [0.723, 1.38, 6.758], [0.889, 4.332, 6.752], [0.775, 9.971, 6.787], [0.93, 12.922, 6.775], [3.209, 2.968, 6.782], [2.538, 7.151, 7.55], [-0.076, 2.867, 7.731], [-0.013, 11.531, 7.785], [-2.491, 12.947, 7.954], [2.392, 4.416, 7.993], [0.014, 8.611, 8.083], [-0.803, 10.16, 8.927], [-0.811, 7.136, 9.016], [1.873, 6.012, 9.011], [1.713, 0.045, 9.118], [1.246, 3.335, 9.104], [3.787, 3.927, 9.125], [4.413, 1.383, 9.163], [1.572, 11.666, 9.208], [1.476, 8.688, 9.336], [0.224, 5.169, 10.086], [2.714, 2.169, 10.127], [0.497, 10.214, 10.545], [2.791, 7.643, 10.558], [-2.234, 12.752, 10.65], [1.444, 6.288, 11.773], [-0.932, 6.157, 11.793], [1.496, 3.775, 11.804], [-0.866, 8.913, 11.86], [3.968, 3.664, 11.836], [1.562, 1.178, 11.89], [3.97, 1.127, 11.906], [-0.882, 11.546, 11.97], [1.59, 8.919, 12.059], [1.596, 11.46, 12.082], [2.76, 5.029, 13.165], [2.705, 7.341, 13.45], [0.3, 7.582, 13.22], [0.278, 2.466, 13.177], [2.896, 10.126, 13.284], [0.311, 12.813, 13.32], [1.569, 11.486, 14.602], [-0.878, 8.874, 14.648], [4.003, 3.715, 14.511], [1.526, 1.156, 14.559], [1.485, 6.173, 14.621], [1.52, 8.918, 14.599], [-0.898, 6.199, 14.587], [4.056, 1.164, 14.573], [-0.913, 11.482, 14.61], [1.535, 3.701, 14.514], [-2.182, 12.792, 15.924], [0.328, 10.189, 15.945], [0.286, 4.951, 15.901], [2.784, 2.416, 15.89], [2.794, 7.526, 15.826], [-0.925, 11.504, 17.254], [1.568, 8.829, 17.201], [1.549, 3.692, 17.227], [4.025, 1.124, 17.24], [-0.961, 6.26, 17.215], [-0.931, 8.829, 17.196], [1.552, 6.254, 17.21], [1.552, 1.128, 17.247], [1.561, 11.502, 17.26], [4.01, 3.691, 17.229], [0.305, 12.803, 18.629], [2.824, 10.139, 18.511], [2.785, 4.963, 18.567], [0.289, 2.43, 18.555], [0.312, 7.536, 18.532], [1.618, 11.458, 19.803], [-0.918, 8.845, 19.852], [4.005, 3.668, 19.944], [1.488, 1.209, 19.834], [1.53, 6.229, 19.897], [1.585, 8.85, 19.847], [-0.923, 6.219, 19.882], [4.091, 1.186, 19.869], [-0.967, 11.416, 19.857], [1.54, 3.68, 19.942]]}, "structure_relaxed_in_r2scan": {"lattice_angstrom": [[4.984, 0.0, 0.0], [-2.492, 12.95, 0.0], [-0.021, -1.27, 33.907]], "species": ["Er", "Er", "H", "Er", "Er", "Er", "H", "H", "H", "H", "H", "H", "O", "H", "H", "H", "Er", "Er", "Er", "Er", "Er", "O", "O", "O", "O", "O", "O", "O", "O", "O", "Ga", "Ga", "Ga", "Ga", "Ga", "Ga", "O", "O", "O", "O", "O", "O", "O", "O", "O", "Ga", "Ga", "Ga", "Ga", "Ga", "Ga", "O", "O", "O", "O", "O", "O", "O", "O", "O", "Ga", "Ga", "Ga", "Ga", "Ga", "Ga", "O", "O", "O", "O", "O", "O", "O", "O", "O", "Ga", "Ga", "Ga", "Ga", "Ga", "Ga", "O", "O", "O", "O", "O", "O", "O", "O", "O", "Ga", "Ga", "Ga", "Ga", "Ga", "Ga", "O", "O", "O", "O", "O", "O", "O", "O", "O", "Ga", "Ga", "Ga", "Ga", "Ga", "Ga", "O", "O", "O", "O", "O", "O", "O", "O", "O", "Ga", "Ga", "Ga", "Ga", "Ga", "Ga", "O", "O", "O", "O", "O", "O", "O", "O", "O", "Ga", "Ga", "Ga", "Ga", "Ga", "Ga", "O", "O", "O", "O", "O", "O", "O", "O", "O", "Er", "Er", "Er", "Er", "Er", "H", "H", "H", "O", "H", "H", "H", "H", "H", "H", "Er", "H", "Er", "Er", "Er", "Er", "H", "H", "H", "H", "H", "H", "H", "H", "H", "H", "Er", "Er", "Er", "Er", "Er", "H", "H", "H", "H", "H", "H", "H", "H", "H", "H", "Er", "Er", "Er", "Er", "Er", "H", "H", "H", "H", "H", "H", "H", "H", "H", "H"], "cartesian_positions_angstrom": [[2.852, 8.793, -13.187], [0.477, 11.455, -13.129], [2.754, 1.288, -13.246], [0.317, 6.197, -13.07], [0.333, 1.038, -13.095], [2.793, 3.629, -13.058], [-0.819, 10.143, -11.932], [-0.842, 12.673, -11.929], [1.694, 10.058, -11.798], [-0.984, 7.533, -11.802], [1.594, 7.453, -11.762], [4.012, 5.027, -11.704], [1.68, 12.715, -11.699], [1.531, 4.846, -11.688], [4.046, 2.52, -11.673], [1.454, 2.357, -11.701], [0.286, 8.828, -10.596], [2.806, 1.033, -10.546], [-1.912, 11.423, -10.489], [2.79, 6.394, -10.143], [0.269, 3.537, -10.101], [-0.961, 12.952, -9.239], [-0.908, 9.921, -9.17], [-0.586, 7.256, -9.12], [3.828, 4.687, -9.073], [1.283, 5.348, -9.07], [1.686, 8.631, -9.021], [1.851, 2.666, -9.004], [4.129, 1.486, -8.953], [1.732, 11.436, -8.904], [0.01, 0.028, -8.06], [2.398, 4.217, -7.978], [0.001, 8.65, -7.933], [2.475, 10.039, -7.798], [-0.065, 5.787, -7.726], [2.54, 1.46, -7.604], [3.216, 5.663, -6.748], [-1.554, 8.666, -6.733], [-1.725, 11.61, -6.74], [0.895, 4.309, -6.725], [0.718, 7.262, -6.713], [0.816, 1.299, -6.72], [3.454, 0.034, -6.722], [0.787, 9.922, -6.699], [3.24, 3.005, -6.675], [2.468, 7.212, -5.921], [0.002, 11.505, -5.952], [0.008, 2.851, -5.886], [2.496, 4.332, -5.25], [-0.012, 8.641, -5.236], [5.004, -0.033, -5.292], [-0.76, 4.189, -4.464], [1.731, 5.886, -4.475], [-0.99, 7.195, -4.474], [1.732, 8.493, -4.474], [-0.759, 10.204, -4.467], [1.509, 11.503, -4.488], [-0.749, 12.817, -4.47], [4.241, 1.559, -4.486], [1.514, 2.885, -4.47], [0.0, 5.755, -3.657], [2.492, 10.072, -3.657], [2.492, 1.439, -3.657], [2.492, 7.194, -3.064], [0.0, 11.511, -3.064], [0.0, 2.878, -3.064], [3.249, 8.761, -2.24], [0.757, 7.066, -2.24], [3.471, 5.755, -2.24], [3.249, 0.128, -2.24], [-1.736, 11.382, -2.24], [0.979, 10.072, -2.24], [0.757, 4.445, -2.24], [3.249, 2.75, -2.24], [0.979, 1.439, -2.24], [0.0, 8.633, -1.417], [0.0, 0.0, -1.417], [2.492, 4.316, -1.417], [0.0, 5.755, -0.823], [2.492, 10.072, -0.823], [2.492, 1.439, -0.823], [1.736, 5.627, 0.0], [-0.757, 7.322, 0.0], [1.513, 8.633, 0.0], [-0.757, 9.944, 0.0], [1.736, 11.639, 0.0], [-0.979, 12.95, 0.0], [4.228, 1.311, 0.0], [1.736, 3.006, 0.0], [4.005, 4.316, 0.0], [2.492, 7.194, 0.823], [0.0, 11.511, 0.823], [0.0, 2.878, 0.823], [0.0, 8.633, 1.417], [2.492, 12.95, 1.417], [2.492, 4.316, 1.417], [0.757, 10.2, 2.24], [3.249, 8.505, 2.24], [0.979, 7.194, 2.24], [0.757, 1.567, 2.24], [0.757, 12.821, 2.24], [-1.513, 11.511, 2.24], [3.249, 5.884, 2.24], [0.757, 4.188, 2.24], [3.471, 2.878, 2.24], [2.492, 10.072, 3.064], [2.492, 1.439, 3.064], [0.0, 5.755, 3.064], [2.492, 7.194, 3.657], [0.0, 11.511, 3.657], [0.0, 2.878, 3.657], [-0.743, 7.075, 4.484], [1.741, 8.766, 4.468], [-0.984, 10.081, 4.486], [1.731, 11.378, 4.467], [1.73, 0.14, 4.473], [3.995, 1.438, 4.472], [1.729, 2.747, 4.475], [-0.759, 4.443, 4.464], [1.512, 5.749, 4.47], [0.018, 8.667, 5.289], [2.479, 12.941, 5.233], [2.496, 4.301, 5.246], [2.49, 10.078, 5.948], [2.465, 1.422, 5.918], [0.008, 5.782, 5.882], [3.238, 5.625, 6.668], [-1.711, 11.662, 6.693], [-1.532, 8.601, 6.714], [0.814, 7.333, 6.717], [0.713, 1.374, 6.706], [0.892, 4.322, 6.718], [0.762, 9.974, 6.734], [0.932, 12.918, 6.73], [3.211, 2.972, 6.742], [2.541, 7.17, 7.59], [-0.072, 2.847, 7.719], [-0.024, 11.548, 7.792], [-2.497, 12.934, 7.926], [2.392, 4.416, 7.972], [0.007, 8.61, 8.052], [-0.77, 10.15, 8.891], [-0.87, 7.155, 8.938], [1.84, 5.969, 8.993], [1.675, 0.002, 9.015], [1.276, 3.286, 9.064], [3.822, 3.95, 9.067], [4.387, 1.381, 9.111], [1.574, 11.665, 9.163], [1.513, 8.639, 9.245], [0.264, 5.098, 10.098], [2.784, 2.244, 10.141], [0.562, 10.167, 10.486], [2.797, 7.609, 10.536], [-2.219, 12.759, 10.59], [1.444, 6.286, 11.7], [-0.953, 6.117, 11.669], [1.516, 3.796, 11.688], [-0.828, 8.873, 11.701], [3.997, 3.608, 11.702], [1.58, 1.186, 11.764], [3.988, 1.104, 11.803], [-0.815, 11.532, 11.802], [1.635, 8.916, 11.93], [1.658, 11.446, 11.932], [2.779, 5.012, 13.061], [2.74, 7.352, 13.256], [0.319, 7.603, 13.099], [0.303, 2.444, 13.075], [2.951, 10.133, 13.134], [0.345, 12.796, 13.192], [1.595, 11.45, 14.401], [-0.845, 8.872, 14.45], [4.028, 3.71, 14.342], [1.558, 1.153, 14.377], [1.522, 6.185, 14.439], [1.559, 8.903, 14.413], [-0.879, 6.202, 14.406], [4.083, 1.157, 14.398], [-0.875, 11.468, 14.424], [1.559, 3.695, 14.346], [-2.155, 12.774, 15.665], [0.361, 10.169, 15.695], [0.31, 4.968, 15.652], [2.807, 2.402, 15.656], [2.82, 7.536, 15.616], [-0.9, 11.481, 16.978], [1.592, 8.838, 16.943], [1.568, 3.685, 16.96], [4.057, 1.112, 16.972], [-0.927, 6.255, 16.95], [-0.903, 8.836, 16.929], [1.575, 6.254, 16.94], [1.575, 1.118, 16.976], [1.589, 11.485, 16.99], [4.035, 3.687, 16.958], [0.325, 12.786, 18.302], [2.852, 10.151, 18.223], [2.805, 4.967, 18.262], [0.307, 2.403, 18.265], [0.336, 7.546, 18.254], [1.643, 11.446, 19.468], [-0.901, 8.868, 19.515], [4.025, 3.659, 19.576], [1.516, 1.185, 19.479], [1.555, 6.215, 19.541], [1.615, 8.854, 19.494], [-0.905, 6.214, 19.518], [4.102, 1.169, 19.511], [-0.936, 11.419, 19.502], [1.554, 3.677, 19.57]]}}], "notes_on_the_results": {"notes": ["in cell 1 one or more of the contact's atoms have at least four O neighbours, as in their oxide, which the mixed layer's thickness can miss; the barrier is that of this reacted interface", "in cell 1 the two interfaces together hold much more O than the semiconductor's formula gives, as the search could add and remove atoms; a real contact with less O to draw on could have another barrier", "in its cell the two crystals have mixed, so the interface isn't abrupt: the barrier there is that of the mixed layer found, and not of the contact's own crystal and face, and the interface energy includes the heat of that reaction, as far as this thin cell and short search let it go", "the search could add or remove atoms at the chemical potentials given, as if from a reservoir, and the interface energy includes what that gained; had the two crystals been their only source, with pure elements left over, the same cells would give −0.66 J/m², or less if those elements reacted in turn", "the bulk lattices, and any relaxation that isn't's, with its printed forces, are from older builds, which hold a lanthanide's 4f shell in the core by other PAW files: pslibrary's, with an added f projector"]}, "run_times": ["structure search with the learned potential PET-MAD (211 atoms): 1,304 s on 16 vCPUs (AMD EPYC).", "r²SCAN relaxation in our DFT code (211 atoms): 748 s on 16 vCPUs (Intel Xeon).", "r²SCAN single point of a contact's cell in our DFT code (211 atoms): 187 s on 32 vCPUs (Intel Xeon).", "r²SCAN single point of the bulk semiconductor in our DFT code (10 atoms): 3 s on 16 vCPUs (AMD EPYC).", "r²SCAN single points of the bulk references in our DFT code, 6 runs (2 to 10 atoms): 3 to 10 s each on 8 vCPUs (AMD EPYC, Intel Xeon)."]}